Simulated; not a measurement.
{"material": "CrB on AlGaN₂(000-1)", "family": "contacts to nitride semiconductors", "design": {"semiconductor": "AlGaN2", "face": "(000-1)", "contact": "CrB"}, "name": "CrB on AlGaN₂(000-1)", "semiconductor": "AlGaN2", "semiconductor_face": "(000-1)", "contact": "CrB", "contact_structure": "relaxed from COD 9008948", "contact_space_group": "Cmcm", "spin": "none, so any magnetic order is left out", "terminating_element": null, "segregated_element": null, "method": "Periodic cells of alternating semiconductor and contact, each with two interfaces and its own orientation of the contact, which takes the strain. The learned potential PET-MAD chose each cell's endings and arrangement. Our DFT code then relaxed all but the semiconductor's middle in r²SCAN (PAW, 480 eV). A barrier joins r²SCAN's Fermi level to the bulk's HSE06 band edges through the electrostatic potential in that middle, with spin–orbit coupling in the valence edge. It is the named face's, and the interface energy is the mean of that face's and the opposite one's. The interface energy is against the bulk semiconductor and the strained contact, whose strain energy is the learned potential's, at the chemical potentials given, which are in the middle of any range that is left free, and against the pure element for any added atoms. That with no reservoir has each cell at the potentials that favour it least, of those that the two crystals allow with the difference between the two mixed elements held as given. A relaxation has settled once its forces are under 0.12 eV/Å and the next step promises under 0.03 eV, or once they are under 0.35 eV/Å and two steps have gained under 0.03 eV.", "check_against_measurements": {"summary": "This method failed its comparison with measurements on such contacts. Against published electron barriers of 13 contacts on GaN and AlN, it was 1.16 eV off (root mean square), though studies of n-type and p-type layers differ by more than that among themselves. Within one study, the difference between two contacts was 1.00 eV off, which is worse than the 0.42 eV of predicting none. AlGaN₂, BN, most compounds and interface energies are unchecked. That comparison came before the search was made to favour stoichiometric faces, and a rerun of most of its cases was still worse than predicting none. The calculated gaps of GaN and AlN are 3.15 and 5.61 eV, against a measured 3.43 (Liu et al., MRS Proceedings) and 6.02 (Physical Review B 82, 075208, 2010). So these values are this method's, and aren't known to be a real contact's.", "properties": {}}, "notes": ["with one cell, the barrier is that of the arrangement found, and another search could give a different one", "across this face the ordered alloy is a stack of pure planes, and each face is tried with only three of its four endings, so which parent compound's layer the contact meets, and a surplus of up to a plane, needn't be a preference", "on this polar face the barrier is rough, as the potential's slope in the semiconductor's middle is followed in a straight line to the face", "every interface is clean and at 0 K; the search lets the outer 3 to 4 Å of each crystal mix, which for a reactive metal can take up most or all of the contact, as that may be only 11 Å thick", "the search is short and can miss the lowest arrangement, and the barriers have no image lowering or band bending", "the k-mesh is shifted to leave out the zone's centre, so states at a band's very edge aren't sampled; a negative barrier means that the Fermi level lies in the band, and its size is rough", "VASP supplied the band edges' small steps from the k-mesh to the true extrema, and the spin–orbit shift", "the two mixed elements' chemical potentials differ as the energies of formation of AlN and GaN do, or as nearly as the contact allows", "in choosing the cells, any more or less N than a stoichiometric face has was priced at whichever end of the semiconductor's range of chemical potentials favours it least", "AlGaN₂ is an ordered crystal, which stands for the alloy with equal parts", "the search could add or remove outer atoms, so the element that meets the contact needn't be the one that usually ends this face"], "electron_barrier_eV": 1.22, "hole_barrier_eV": 2.96, "hse06_band_gap_eV": 4.18, "interface_energy_J_per_m2": 2.92, "interface_energy_with_no_reservoir_J_per_m2": 3.36, "values_are": "means over the cells", "cells_without_a_result": 0, "barrier_standard_error_eV": 0.27, "barrier_standard_error_is": "from the 0.27 eV by which such a contact's cells usually scatter", "chemical_potentials_against_the_elements_eV": {"Al": -2.6, "Ga": -0.65, "N": -0.65, "Cr": -0.54, "B": -0.54}, "cells": [{"contact_face": "(001)", "contact_strains_percent": [1.1, -0.1], "area_angstrom2": 68.5, "formula": "Al32B52Cr53Ga32N69", "electron_barrier_eV": 1.22, "hole_barrier_eV": 2.96, "interface_energy_J_per_m2": 2.92, "rough_electron_barrier_at_the_opposite_face_eV": 1.86, "k_mesh": [4, 4, 1], "largest_force_eV_per_angstrom": 0.1, "relaxation_settled": true, "thickest_mixed_layer_angstrom": 0.2, "contact_atoms": 105, "contact_atoms_over_3.6_angstrom_from_the_semiconductors": 61, "structure_from_the_learned_potential": {"lattice_angstrom": [[6.291, 5.448, 0.0], [-6.291, 5.448, 0.0], [-2.553, -2.675, 34.567]], "species": ["Cr", "Cr", "Cr", "B", "B", "B", "Cr", "B", "Cr", "B", "Cr", "B", "Cr", "Cr", "B", "B", "Cr", "B", "Cr", "Cr", "B", "Cr", "B", "B", "Cr", "Cr", "Cr", "Cr", "Cr", "Cr", "B", "B", "B", "B", "B", "B", "N", "N", "N", "N", "N", "Cr", "Ga", "N", "Ga", "Ga", "Ga", "Ga", "N", "Ga", "N", "Ga", "Ga", "N", "N", "N", "N", "N", "Al", "Al", "Al", "Al", "Al", "Al", "Al", "Al", "N", "N", "N", "N", "N", "N", "N", "N", "Ga", "Ga", "Ga", "Ga", "Ga", "Ga", "Ga", "Ga", "N", "N", "N", "N", "N", "N", "N", "N", "Al", "Al", "Al", "Al", "Al", "Al", "Al", "Al", "N", "N", "N", "N", "N", "N", "N", "N", "Ga", "Ga", "Ga", "Ga", "Ga", "Ga", "Ga", "Ga", "N", "N", "N", "N", "N", "N", "N", "N", "Al", "Al", "Al", "Al", "Al", "Al", "Al", "Al", "N", "N", "N", "N", "N", "N", "N", "N", "Ga", "Ga", "Ga", "Ga", "Ga", "Ga", "Ga", "Ga", "N", "N", "N", "N", "N", "N", "N", "N", "Al", "Al", "Al", "Al", "Al", "Al", "Al", "Al", "N", "N", "N", "N", "N", "N", "N", "N", "B", "B", "B", "B", "Cr", "Cr", "Cr", "Cr", "B", "B", "B", "Cr", "B", "Cr", "B", "Cr", "Cr", "Cr", "B", "Cr", "B", "B", "B", "B", "Cr", "B", "B", "Cr", "Cr", "Cr", "Cr", "Cr", "B", "B", "B", "B", "B", "B", "Cr", "Cr", "Cr", "Cr", "Cr", "Cr", "B", "B", "B", "B", "B", "B", "Cr", "Cr", "Cr", "Cr", "Cr", "Cr", "B", "B", "B", "B", "B", "B", "Cr", "Cr", "Cr", "Cr", "Cr", "Cr"], "cartesian_positions_angstrom": [[2.448, 8.534, -13.799], [-2.8, 5.8, -13.809], [1.408, 5.792, -13.784], [-0.714, 6.572, -13.811], [3.471, 6.585, -13.791], [0.322, 9.303, -13.802], [0.339, 3.068, -13.775], [2.425, 3.862, -13.791], [-1.742, 8.519, -13.799], [-1.79, 3.865, -13.792], [5.588, 5.819, -13.771], [1.338, 1.147, -13.766], [-4.869, 4.988, -12.399], [-1.733, 2.299, -12.382], [2.53, 6.935, -12.351], [1.482, 4.194, -12.341], [2.505, 2.267, -12.392], [-1.65, 6.922, -12.38], [0.398, 7.699, -12.373], [-0.644, 4.979, -12.36], [-0.602, 9.655, -12.363], [3.576, 4.994, -12.333], [-2.762, 4.282, -12.313], [0.387, 1.516, -12.212], [2.515, 8.468, -10.952], [0.285, 3.21, -10.825], [1.504, 5.746, -10.937], [-1.62, 8.476, -10.962], [5.519, 5.715, -10.863], [-2.854, 5.959, -10.921], [-1.792, 3.937, -10.92], [0.43, 9.285, -10.876], [-0.689, 6.495, -10.88], [3.495, 6.508, -10.818], [2.463, 3.781, -10.881], [1.369, 1.151, -10.823], [1.832, 4.126, -9.642], [2.561, 6.948, -9.718], [-1.504, 6.849, -9.764], [-0.45, 9.522, -9.751], [-4.208, 6.266, -9.67], [-1.736, 2.431, -9.606], [0.066, 3.625, -8.142], [-1.603, 2.687, -7.423], [-0.07, 9.107, -7.91], [-1.539, 6.41, -7.907], [1.684, 6.401, -7.962], [-4.651, 6.351, -7.838], [0.066, 5.449, -7.394], [-3.211, 3.696, -7.971], [1.526, 8.211, -7.305], [4.799, 6.203, -7.882], [2.993, 3.656, -7.917], [3.178, 5.433, -7.244], [1.505, 2.702, -7.221], [-6.211, 5.436, -7.195], [-3.065, 5.435, -7.229], [-1.665, 8.234, -7.267], [-3.114, 5.439, -5.349], [-1.599, 8.188, -5.368], [-1.575, 2.72, -5.439], [0.017, 5.443, -5.438], [1.559, 8.178, -5.385], [0.024, -0.004, -5.324], [1.55, 2.721, -5.349], [3.151, 5.445, -5.353], [-4.694, 6.35, -4.791], [3.125, 3.634, -4.793], [-3.142, 3.614, -4.832], [-1.546, 6.361, -4.828], [-0.01, 9.073, -4.804], [4.728, 6.364, -4.824], [-0.026, 3.638, -4.836], [1.572, 6.357, -4.834], [-4.718, 6.356, -2.846], [3.145, 3.632, -2.846], [-3.145, 3.632, -2.846], [-1.573, 6.356, -2.846], [0.0, 9.08, -2.846], [4.718, 6.356, -2.846], [0.0, 3.632, -2.846], [1.573, 6.356, -2.846], [-3.145, 5.448, -2.178], [-1.573, 8.172, -2.178], [-1.573, 2.724, -2.178], [0.0, 5.448, -2.178], [1.573, 8.172, -2.178], [0.0, 0.0, -2.178], [1.573, 2.724, -2.178], [3.145, 5.448, -2.178], [-3.145, 5.448, -0.286], [-1.573, 8.172, -0.286], [-1.573, 2.724, -0.286], [0.0, 5.448, -0.286], [1.573, 8.172, -0.286], [0.0, 0.0, -0.286], [1.573, 2.724, -0.286], [3.145, 5.448, -0.286], [-4.718, 6.356, 0.286], [3.145, 3.632, 0.286], [-3.145, 3.632, 0.286], [-1.573, 6.356, 0.286], [0.0, 9.08, 0.286], [4.718, 6.356, 0.286], [0.0, 3.632, 0.286], [1.573, 6.356, 0.286], [-4.718, 6.356, 2.252], [3.145, 3.632, 2.252], [-3.145, 3.632, 2.252], [-1.573, 6.356, 2.252], [0.0, 9.08, 2.252], [4.718, 6.356, 2.252], [0.0, 3.632, 2.252], [1.573, 6.356, 2.252], [-3.145, 5.448, 2.919], [-1.573, 8.172, 2.919], [-1.573, 2.724, 2.919], [0.0, 5.448, 2.919], [1.573, 8.172, 2.919], [0.0, 0.0, 2.919], [1.573, 2.724, 2.919], [3.145, 5.448, 2.919], [-3.145, 5.449, 4.803], [-1.57, 8.172, 4.799], [-1.566, 2.724, 4.799], [-0.001, 5.445, 4.795], [1.574, 8.173, 4.802], [-0.002, 0.004, 4.802], [1.571, 2.725, 4.806], [3.148, 5.448, 4.806], [-4.722, 6.355, 5.394], [3.147, 3.628, 5.391], [-3.135, 3.627, 5.388], [-1.567, 6.354, 5.393], [-0.0, 9.083, 5.389], [4.718, 6.364, 5.41], [-0.004, 3.638, 5.415], [1.565, 6.351, 5.387], [1.555, 6.347, 7.322], [-3.112, 3.627, 7.323], [-1.559, 6.36, 7.333], [-0.004, 9.089, 7.333], [3.144, 3.618, 7.335], [-4.74, 6.349, 7.341], [-0.006, 3.646, 7.369], [4.721, 6.374, 7.366], [1.594, 8.172, 7.97], [-3.139, 5.449, 7.984], [3.13, 5.448, 7.992], [1.561, 2.721, 8.019], [-1.567, 8.167, 8.024], [6.272, 5.44, 8.05], [-0.005, 5.461, 8.104], [-1.56, 2.738, 8.113], [1.616, 8.181, 9.803], [-3.152, 5.459, 9.826], [3.107, 5.42, 9.834], [1.574, 2.684, 9.881], [-1.548, 8.178, 9.898], [-0.028, 10.855, 9.944], [-0.01, 5.485, 9.998], [-1.546, 2.727, 10.017], [-4.735, 6.314, 10.406], [3.144, 3.614, 10.408], [0.052, 9.015, 10.436], [4.659, 6.331, 10.493], [-3.14, 3.681, 10.491], [1.593, 6.407, 10.501], [-1.632, 6.372, 10.539], [0.067, 3.666, 10.601], [-3.29, 3.855, 11.979], [1.881, 6.516, 11.986], [-2.015, 6.487, 12.001], [0.532, 3.667, 12.025], [-4.459, 5.983, 12.26], [2.99, 3.307, 12.268], [0.569, 8.708, 12.268], [4.165, 5.991, 12.279], [0.953, 6.937, 13.423], [-3.102, 6.999, 13.416], [-4.233, 4.247, 13.442], [3.066, 7.716, 13.477], [-0.107, 4.229, 13.499], [2.037, 5.005, 13.52], [4.18, 4.315, 13.545], [-1.106, 7.82, 13.563], [-2.219, 5.048, 13.559], [-0.044, 10.553, 13.582], [-1.09, 1.615, 13.581], [1.062, 2.33, 13.597], [1.929, 6.64, 14.937], [-3.293, 3.897, 14.952], [0.868, 3.923, 14.968], [-2.235, 6.623, 14.961], [-0.129, 5.854, 14.985], [-1.19, 9.375, 14.997], [-0.15, 1.218, 15.009], [0.94, 8.577, 15.015], [-1.183, 3.133, 15.033], [-4.299, 5.846, 15.025], [3.028, 3.122, 15.038], [4.07, 5.856, 15.061], [-1.098, 1.546, 16.461], [-0.05, 4.274, 16.436], [-4.238, 4.264, 16.426], [1.0, 6.991, 16.416], [-3.186, 6.987, 16.432], [4.148, 4.266, 16.452], [3.062, 7.77, 16.435], [-2.18, 5.049, 16.44], [-0.068, 10.504, 16.447], [-1.122, 7.779, 16.439], [0.979, 2.332, 16.448], [2.02, 5.051, 16.427], [-0.133, 1.185, 17.895], [0.912, 3.913, 17.881], [-3.281, 3.904, 17.875], [1.956, 6.629, 17.872], [-2.23, 6.635, 17.881], [-1.183, 9.357, 17.893], [-4.299, 5.849, 17.886], [3.039, 3.128, 17.889], [-1.155, 3.126, 17.891], [4.085, 5.847, 17.897], [-0.11, 5.852, 17.877], [0.94, 8.57, 17.882], [-1.097, 1.541, 19.338], [-0.047, 4.27, 19.329], [-4.237, 4.265, 19.319], [0.999, 6.992, 19.32], [-3.193, 6.998, 19.329], [4.142, 4.269, 19.342], [3.07, 7.769, 19.321], [-2.169, 5.051, 19.316], [-0.078, 10.497, 19.332], [-1.126, 7.781, 19.329], [0.978, 2.329, 19.328], [2.019, 5.054, 19.322]]}, "structure_relaxed_in_r2scan": {"lattice_angstrom": [[6.291, 5.448, 0.0], [-6.291, 5.448, 0.0], [-2.603, -2.641, 34.54]], "species": ["Cr", "Cr", "Cr", "B", "B", "B", "Cr", "B", "Cr", "B", "Cr", "B", "Cr", "Cr", "B", "B", "Cr", "B", "Cr", "Cr", "B", "Cr", "B", "B", "Cr", "Cr", "Cr", "Cr", "Cr", "Cr", "B", "B", "B", "B", "B", "B", "N", "N", "N", "N", "N", "Cr", "Ga", "N", "Ga", "Ga", "Ga", "Ga", "N", "Ga", "N", "Ga", "Ga", "N", "N", "N", "N", "N", "Al", "Al", "Al", "Al", "Al", "Al", "Al", "Al", "N", "N", "N", "N", "N", "N", "N", "N", "Ga", "Ga", "Ga", "Ga", "Ga", "Ga", "Ga", "Ga", "N", "N", "N", "N", "N", "N", "N", "N", "Al", "Al", "Al", "Al", "Al", "Al", "Al", "Al", "N", "N", "N", "N", "N", "N", "N", "N", "Ga", "Ga", "Ga", "Ga", "Ga", "Ga", "Ga", "Ga", "N", "N", "N", "N", "N", "N", "N", "N", "Al", "Al", "Al", "Al", "Al", "Al", "Al", "Al", "N", "N", "N", "N", "N", "N", "N", "N", "Ga", "Ga", "Ga", "Ga", "Ga", "Ga", "Ga", "Ga", "N", "N", "N", "N", "N", "N", "N", "N", "Al", "Al", "Al", "Al", "Al", "Al", "Al", "Al", "N", "N", "N", "N", "N", "N", "N", "N", "B", "B", "B", "B", "Cr", "Cr", "Cr", "Cr", "B", "B", "B", "Cr", "B", "Cr", "B", "Cr", "Cr", "Cr", "B", "Cr", "B", "B", "B", "B", "Cr", "B", "B", "Cr", "Cr", "Cr", "Cr", "Cr", "B", "B", "B", "B", "B", "B", "Cr", "Cr", "Cr", "Cr", "Cr", "Cr", "B", "B", "B", "B", "B", "B", "Cr", "Cr", "Cr", "Cr", "Cr", "Cr", "B", "B", "B", "B", "B", "B", "Cr", "Cr", "Cr", "Cr", "Cr", "Cr"], "cartesian_positions_angstrom": [[2.455, 8.535, -13.772], [-2.797, 5.806, -13.787], [1.423, 5.804, -13.757], [-0.71, 6.584, -13.801], [3.488, 6.596, -13.783], [0.324, 9.307, -13.799], [0.344, 3.075, -13.752], [2.422, 3.877, -13.778], [-1.736, 8.523, -13.767], [-1.79, 3.871, -13.778], [5.595, 5.81, -13.759], [1.33, 1.15, -13.748], [-4.871, 4.984, -12.403], [-1.717, 2.31, -12.367], [2.549, 6.928, -12.337], [1.476, 4.222, -12.312], [2.488, 2.281, -12.391], [-1.622, 6.945, -12.35], [0.423, 7.705, -12.396], [-0.658, 4.988, -12.364], [-0.588, 9.635, -12.338], [3.579, 5.012, -12.336], [-2.749, 4.288, -12.292], [0.386, 1.519, -12.192], [2.506, 8.474, -10.959], [0.303, 3.219, -10.823], [1.495, 5.796, -10.916], [-1.662, 8.498, -10.95], [5.517, 5.687, -10.909], [-2.835, 5.989, -10.947], [-1.781, 3.97, -10.888], [0.455, 9.27, -10.848], [-0.631, 6.505, -10.84], [3.517, 6.487, -10.788], [2.478, 3.796, -10.88], [1.326, 1.11, -10.8], [1.864, 4.108, -9.644], [2.595, 6.958, -9.7], [-1.486, 6.831, -9.762], [-0.409, 9.493, -9.742], [-4.207, 6.308, -9.672], [-1.822, 2.448, -9.605], [0.046, 3.619, -8.158], [-1.617, 2.693, -7.408], [-0.069, 9.101, -7.896], [-1.537, 6.414, -7.91], [1.684, 6.398, -7.965], [-4.652, 6.362, -7.851], [0.066, 5.449, -7.384], [-3.226, 3.709, -7.97], [1.52, 8.201, -7.289], [4.814, 6.201, -7.95], [2.986, 3.66, -7.918], [3.188, 5.439, -7.243], [1.499, 2.709, -7.212], [-6.208, 5.436, -7.2], [-3.066, 5.452, -7.222], [-1.668, 8.233, -7.257], [-3.118, 5.44, -5.352], [-1.602, 8.188, -5.37], [-1.58, 2.718, -5.458], [0.016, 5.439, -5.444], [1.557, 8.176, -5.386], [0.018, 0.002, -5.337], [1.546, 2.725, -5.353], [3.157, 5.448, -5.364], [-4.697, 6.353, -4.782], [3.124, 3.637, -4.784], [-3.145, 3.615, -4.82], [-1.548, 6.362, -4.815], [-0.012, 9.078, -4.794], [4.727, 6.368, -4.81], [-0.03, 3.636, -4.824], [1.574, 6.355, -4.822], [-4.718, 6.356, -2.846], [3.145, 3.632, -2.846], [-3.145, 3.632, -2.846], [-1.573, 6.356, -2.846], [0.0, 9.08, -2.846], [4.718, 6.356, -2.846], [0.0, 3.632, -2.846], [1.573, 6.356, -2.846], [-3.145, 5.448, -2.178], [-1.573, 8.172, -2.178], [-1.573, 2.724, -2.178], [0.0, 5.448, -2.178], [1.573, 8.172, -2.178], [0.0, 0.0, -2.178], [1.573, 2.724, -2.178], [3.145, 5.448, -2.178], [-3.145, 5.448, -0.286], [-1.573, 8.172, -0.286], [-1.573, 2.724, -0.286], [0.0, 5.448, -0.286], [1.573, 8.172, -0.286], [0.0, 0.0, -0.286], [1.573, 2.724, -0.286], [3.145, 5.448, -0.286], [-4.718, 6.356, 0.286], [3.145, 3.632, 0.286], [-3.145, 3.632, 0.286], [-1.573, 6.356, 0.286], [0.0, 9.08, 0.286], [4.718, 6.356, 0.286], [0.0, 3.632, 0.286], [1.573, 6.356, 0.286], [-4.718, 6.356, 2.252], [3.145, 3.632, 2.252], [-3.145, 3.632, 2.252], [-1.573, 6.356, 2.252], [0.0, 9.08, 2.252], [4.718, 6.356, 2.252], [0.0, 3.632, 2.252], [1.573, 6.356, 2.252], [-3.145, 5.448, 2.919], [-1.573, 8.172, 2.919], [-1.573, 2.724, 2.919], [0.0, 5.448, 2.919], [1.573, 8.172, 2.919], [0.0, 0.0, 2.919], [1.573, 2.724, 2.919], [3.145, 5.448, 2.919], [-3.139, 5.442, 4.81], [-1.565, 8.165, 4.806], [-1.562, 2.717, 4.806], [0.004, 5.438, 4.802], [1.58, 8.165, 4.809], [0.003, -0.004, 4.81], [1.576, 2.717, 4.814], [3.154, 5.441, 4.814], [-4.714, 6.346, 5.386], [3.153, 3.62, 5.383], [-3.129, 3.621, 5.383], [-1.56, 6.347, 5.386], [0.008, 9.074, 5.381], [4.725, 6.357, 5.403], [0.002, 3.631, 5.408], [1.571, 6.343, 5.382], [1.568, 6.33, 7.33], [-3.097, 3.612, 7.332], [-1.547, 6.346, 7.338], [0.014, 9.072, 7.336], [3.158, 3.6, 7.34], [-4.725, 6.33, 7.346], [0.005, 3.632, 7.375], [4.735, 6.356, 7.373], [1.611, 8.155, 7.958], [-3.121, 5.432, 7.974], [3.143, 5.429, 7.971], [1.572, 2.703, 7.994], [-1.549, 8.152, 8.004], [6.29, 5.422, 8.027], [0.006, 5.447, 8.091], [-1.546, 2.722, 8.099], [1.634, 8.153, 9.814], [-3.133, 5.443, 9.84], [3.125, 5.388, 9.836], [1.588, 2.658, 9.88], [-1.527, 8.164, 9.903], [0.003, 10.826, 9.952], [0.001, 5.466, 10.006], [-1.528, 2.699, 10.029], [-4.71, 6.293, 10.381], [3.156, 3.581, 10.36], [0.081, 8.99, 10.418], [4.682, 6.287, 10.443], [-3.124, 3.66, 10.482], [1.618, 6.377, 10.484], [-1.619, 6.367, 10.536], [0.088, 3.642, 10.587], [-3.33, 3.797, 11.96], [1.915, 6.473, 11.965], [-1.978, 6.601, 11.984], [0.579, 3.672, 12.015], [-4.499, 6.005, 12.277], [2.978, 3.336, 12.252], [0.548, 8.731, 12.287], [4.248, 5.983, 12.266], [0.929, 6.942, 13.391], [-3.142, 7.039, 13.4], [-4.262, 4.279, 13.423], [3.022, 7.772, 13.493], [-0.136, 4.274, 13.456], [2.008, 5.036, 13.518], [4.154, 4.344, 13.521], [-1.13, 7.831, 13.566], [-2.234, 5.095, 13.559], [-0.094, 10.619, 13.553], [-1.132, 1.695, 13.556], [1.024, 2.361, 13.607], [1.897, 6.671, 14.919], [-3.339, 3.942, 14.932], [0.83, 3.962, 14.948], [-2.277, 6.664, 14.945], [-0.16, 5.884, 14.968], [-1.216, 9.411, 14.973], [-0.177, 1.258, 14.991], [0.897, 8.603, 14.984], [-1.216, 3.177, 15.015], [-4.346, 5.89, 14.992], [2.988, 3.153, 15.009], [4.043, 5.897, 15.032], [-1.127, 1.581, 16.444], [-0.08, 4.313, 16.42], [-4.282, 4.302, 16.405], [0.97, 7.03, 16.396], [-3.23, 7.023, 16.41], [4.119, 4.307, 16.427], [3.028, 7.814, 16.407], [-2.22, 5.09, 16.412], [-0.098, 10.55, 16.426], [-1.16, 7.82, 16.421], [0.938, 2.377, 16.428], [1.979, 5.092, 16.406], [-0.169, 1.219, 17.885], [0.875, 3.952, 17.872], [-3.324, 3.943, 17.858], [1.92, 6.669, 17.858], [-2.276, 6.671, 17.865], [-1.222, 9.398, 17.881], [-4.344, 5.884, 17.859], [3.003, 3.164, 17.855], [-1.195, 3.164, 17.859], [4.047, 5.886, 17.865], [-0.148, 5.891, 17.848], [0.9, 8.605, 17.853], [-1.139, 1.585, 19.319], [-0.082, 4.308, 19.312], [-4.281, 4.309, 19.299], [0.957, 7.031, 19.301], [-3.24, 7.036, 19.307], [4.097, 4.309, 19.327], [3.024, 7.808, 19.322], [-2.208, 5.088, 19.303], [-0.119, 10.542, 19.347], [-1.168, 7.821, 19.328], [0.942, 2.373, 19.322], [1.984, 5.093, 19.319]]}}], "notes_on_the_results": {"notes": ["the search could add or remove atoms at the chemical potentials given, as if from a reservoir, and the interface energy includes what that gained; had the two crystals been their only source, with pure elements left over or the alloy's proportions shifted, the same cells would give 3.36 J/m², or less if those elements reacted in turn"]}, "run_times": ["structure search with the learned potential PET-MAD, 8 runs (160 to 238 atoms): 569 to 1,308 s each on 16 vCPUs (AMD EPYC, Intel Xeon).", "r²SCAN relaxation in our DFT code (238 atoms): 440 s on 16 vCPUs (AMD EPYC).", "r²SCAN single point in our DFT code (238 atoms): 7,094 s on 16 vCPUs (Intel Xeon)."]}